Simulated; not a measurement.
{"formula": "FeTaSe3", "space_group": "Cmc2_1", "property": "electric field gradients and quadrupole couplings", "method": {"name": "r²SCAN+rVV10", "program": "dft", "known_error": "In our tests on 74 crystals, none a known magnet or with a U, 83 quadrupole couplings lay typically 10% from the measured ones, but small ones can be far off, and in four salts with nearly degenerate d orbitals Fe's Mössbauer splittings were mostly 1.6 to 3 times too large."}, "notes": ["The gradients are for atoms at rest. Vzz is the tensor's principal value of largest size. A coupling is the size of eQVzz/h, for the isotope's tabulated quadrupole moment Q (Stone, IAEA, INDC(NDS)-0833, 2021). A site's number counts its element's sites in the structure's order.", "Spin–orbit coupling is left out, which can move the gradients at and beside Ta. In our tests it moved some heavy elements' by next to nothing, and Bi's in Bi₂Se₃ by over half.", "The gradients are those of the magnetic state, whose order, uneven filling of the orbitals or slight distortion can give a site a gradient or an asymmetry that the structure's symmetry forbids. Where it makes a site's atoms differ, the largest is given. An NQR line leaves out the hyperfine field of that order, which would split it.", "The remaining notes are on the crystal's structure and ground state.", "r²SCAN+rVV10 can give a metal moments that are too large, or that the real one lacks, and can choose the wrong order."], "caution": "Some of these results are doubtful; see the notes after them.", "values": {"sites": {"Fe": {"Vzz_1e21_V_per_m2": -7.21, "asymmetry": 0.33}, "Ta": {"Vzz_1e21_V_per_m2": 9.25, "asymmetry": 0.62, "Vzz_axis": "at 22° to its shortest bond (to Se)", "isotope": "181Ta", "quadrupole_coupling_size_MHz": 709, "highest_NQR_line_MHz": 146}, "Se1": {"Vzz_1e21_V_per_m2": -11.0, "asymmetry": 0.27}, "Se2": {"Vzz_1e21_V_per_m2": 4.23, "asymmetry": 0.73}, "Se3": {"Vzz_1e21_V_per_m2": -6.49, "asymmetry": 0.78}}}, "structure": {"cell": {"a": 3.529, "b": 20.271, "c": 6.067}, "sites": [["Fe", "4a", 0, 0.1211, 0], ["Ta", "4a", 0, 0.3417, 0.1693], ["Se", "4a", 0, 0.1126, 0.3964], ["Se", "4a", 0, 0.2318, 0.8576], ["Se", "4a", 0, 0.4473, 0.3803]], "relaxed_in": "r²SCAN+rVV10", "starting_structure": "a calculated one from the Alexandria database"}, "ground_state": {"method": "r²SCAN+rVV10", "program": "dft", "energy_above_hull_meV_per_atom": 41, "magnetic_order": "antiferromagnetic"}, "notes_on_the_results": {"notes": ["By Löwdin's projections, Ta's d orbitals hold 3.90 electrons, and dxy + dx²−y² − (dxz + dyz)/2 − dz² is −0.06, with z along the axis of Vzz. These counts move charge from anions to cations, so they compare only between sites with like neighbours, and to about 0.03 electron. A positive imbalance makes Vzz more positive, but uneven p orbitals, which aren't counted, often outweigh it.", "At Fe, Se1, Se2 and Se3, a coarser mesh of k-points may change the gradient by up to a quarter, or by 0.04 × 10²¹ V/m² where it is small.", "The remaining notes are on the crystal's structure and ground state.", "The crystal's relaxation began in space group Ama2 with 10 atoms in the primitive cell, and didn't keep that symmetry.", "Another structure of this formula, one built by analogy in space group P2_1/m, lies 30 meV per atom below the crystal.", "The ground state's bands, in r²SCAN+rVV10, touch or overlap only slightly, and that functional can close a real gap."]}, "run_times": {"this_property": ["r²SCAN+rVV10 single point with electric field gradients, 2 runs (20 atoms, spin-polarised): 5.1 min (245 k-points) and 23 min (486 k-points) on 16 vCPUs (Intel Xeon).", "r²SCAN+rVV10 single point (20 atoms, 245 k-points, spin-polarised): 5.9 min on 16 vCPUs (Intel Xeon).", "Together these used 9.0 vCPU-hours."]}}